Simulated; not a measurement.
{"formula": "Cu5AgAl2", "space_group": "Pbam", "property": "orbital make-up of the electronic states", "method": {"name": "r²SCAN, with Löwdin's projections of the states", "program": "our DFT code", "known_error": "In our tests on 61 crystals, our DFT code and VASP agreed within 0.05 eV on a centre and 1 point on a share nine times in ten, but another choice of orbitals often changes a share by 10 to 60% of itself, and typically moves a centre by 0.1 eV, or by 0.3 for an early metal's d and 0.7 for a metal's p."}, "notes": ["Our DFT code projects the states on free atoms' orbitals, made orthogonal by Löwdin's method, and our own script averages over energy, so counts and shares are approximate.", "A shell's centre is the mean energy of the middle 80% of its filled states, over all its element's atoms, and its marks are the means around their 10% and 90% points. Its count includes its share of the bonds, so a formally empty shell has one too.", "Energies are from the Fermi level, and states are counted down to −12 eV, or −17 for Al 3p. A shell may have gaps between its marks, so its centre is a mean and needn't be a level. Weight in a distant band can pull a mark far out, and the centre too.", "Densities of states are of both spins, and are converged to about 5%, except beside narrow peaks and in dips. Those at the Fermi level are averaged over about 0.1 eV, so beside a steep edge they take in its tail.", "The rest of the states lies in shells that aren't named, such as most elements' outer s, or in no orbital, as between the atoms. Most metals' empty p shells aren't projected on, so their neighbours' counts and shares take in part of that weight."], "values": {"filled_shells": {"Cu 3d": {"electrons_per_atom": 9.8, "centre_eV": -3.4, "lower_mark_eV": -4.8, "upper_mark_eV": -2.4}, "Ag 4d": {"electrons_per_atom": 9.8, "centre_eV": -5.94, "lower_mark_eV": -6.9, "upper_mark_eV": -3.7}, "Al 3p": {"electrons_per_atom": 2.7, "centre_eV": -4.01, "lower_mark_eV": -7.6, "upper_mark_eV": -0.5}}, "states_at_the_fermi_level_per_eV_per_atom": 0.29, "mean_states_per_eV_per_atom_in_ranges_from_the_fermi_level": {"−1.5 to 0 eV": 0.34, "−0.3 to 0 eV": 0.31, "0 to 0.3 eV": 0.28, "0 to 1.5 eV": 0.23}, "shares_at_the_fermi_level_percent": {"Al 3p": 44, "Cu 3d": 20, "Ag 4d": 3, "the rest": 33}, "states_at_the_fermi_level_per_eV_per_atom_of_its_element": {"Cu 3d": 0.092, "Ag 4d": 0.06, "Al 3p": 0.51}}, "structure": {"cell": {"a": 5.284, "b": 10.552, "c": 3.689}, "sites": [["Cu", "2a", 0, 0, 0], ["Cu", "4g", 0.0079, 0.2453, 0], ["Cu", "4h", 0.247, 0.1293, 0.5], ["Ag", "2c", 0, 0.5, 0], ["Al", "4h", 0.2366, 0.8699, 0.5]], "relaxed_in": "r²SCAN", "starting_structure": "a calculated one from the Alexandria database"}, "ground_state": {"method": "r²SCAN", "program": "our DFT code", "energy_above_hull_meV_per_atom": 70, "magnetic_order": "none"}, "notes_on_the_results": {"notes": ["Within 1.5 eV of the Fermi level the density of states, per eV and atom and averaged over about 0.1 eV, is highest (0.41) at −1.20 eV. Within 1.5 eV of the Fermi level it is lowest (0.19) at +1.35 eV."]}, "run_times": {"this_property": ["Our DFT code, r²SCAN single point with density of states (16 atoms, 280 k-points, 1,638-point k-mesh for the density of states): 43 s on 16 vCPUs (AMD EPYC)."]}}